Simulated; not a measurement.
{"material": "amorphous Ta₂O₅", "defect": "Mo in place of Ta", "method": "These results are calculated by density functional theory, in the hybrid HSE06 unless a key names another functional. The film is modelled by 6 periodic cells, with no surface, which were chosen from 8 for a low energy and a wide gap. First the learned potential PET-MAD-S 1.6 quenched them from the melt at about 70 K/ps, with springs to keep hot anions from pairing. r²SCAN then aged each by keeping whichever of over 100 local disturbances lowered it, and r²SCAN+rVV10 relaxed it to zero stress. Plain r²SCAN then relaxed its atoms once more. Each site is a random Ta atom of a cell. The film only relaxes about the defect, and isn't melted or annealed with it, so an impurity that was there during growth may be bonded otherwise. Our plane-wave PAW DFT code relaxed each charge at fixed volume and spin, first in r²SCAN (500 eV) from distorted starts and from the neighbouring charges' structures, and then in HSE06 (450 eV) from the best of those, at Γ. Spin–orbit coupling and zero-point motion are left out. Charged cells have Kumagai and Oba's correction, and vertical levels that of Gake et al., both in our own code, with the film's dielectric constants from perturbation theory in r²SCAN, at Γ in one to three of its cells.", "known_error": "In our tests, mostly on vacancies, H and main-group guests in oxides and nitrides, a site's thermodynamic level in HSE06 moved by 0.05 eV in VASP at the same structures (root mean square), by 0.2 in a cell four times as large, and by 0.2 with 60% more starts, which moved a mean of six sites by 0.1. Most hardly moved, and a few by 1 eV or more. Those starts moved HSE06's vertical levels by 0.4 eV, and formation energies in both HSE06 and r²SCAN by 0.2, apart from two sites in Si₃N₄. Where we compared them, HSE06's gaps of such cells lay from about 1.5 eV under measured ones (SiO₂ and AlN) to about 1 over (Nb₂O₅), so whether a level near an edge is in a real film's gap isn't settled.", "check_against_measurements": "In HSE06, eleven vertical levels in amorphous oxides were 0.9 eV from measured absorption, photoemission and detrapping energies (root mean square), which misses our bar of 0.6, though an absorption also has the attraction that these leave out. The error in a change was 1.2 eV, against 2.1 for predicting none. HSE06's thermodynamic levels in two silicate glasses failed against redox potentials in melts: under 80% of pairs were in order, and changes were worse than predicting none. A melt compensates each charge and these cells don't, and the errors follow the defect's charge, by about 1 eV for each unit.", "definitions": "A level is the Fermi level at which two relaxed charges are equal in energy, whatever barrier lies between them. A vertical level keeps the atoms of its first charge, and has no attraction between electron and hole. Each method's edges are its own highest filled and lowest empty levels of the same cell with nothing added. They can be tail states, and they and the film's own traps can lie on the miscoordinated atoms that a fast quench leaves. U is the level at which a charge gains an electron less that at which it loses one. It is given only at sites where every carrier is on or beside the defect, and the spin on the Mo changes in both steps with no bond between anions made or broken, so its mean needn't be the difference of the mean levels. A carrier counts as spread if under about half of it lies in a sphere of 15 atoms' volume. So small a cell can't hold a shallow, hydrogen-like state. A state with no unpaired electron is spin-restricted. Each method has its own state of each charge, which is the lowest that it found, except that one with a spread carrier has to be 0.7 eV lower to count, and one with a carrier trapped elsewhere 0.5 eV. Charges that weren't tried can be lower, as the film itself can trap further carriers. A bond is any contact within 0.45 Å of the covalent radii's sum that no third atom bridges at over 80°. Formation energies have the Fermi level at the method's own valence edge, and exchange atoms with bcc Mo and bcc Ta. They leave out what the glass itself gained, where undoing the defect shows a gain. If the Mo held all the change, its formal valence would be the charge plus 5. An atom's spin or share is that in its Voronoi cell.", "charges_tried": ["+1", "0", "−1", "−2"], "site": "6 of 6", "place_angstrom": [6.14, 4.61, 7.6], "bonds_of_the_Ta_that_was_there_in_r2scan": "O at 1.87, O at 1.91, O at 1.91, O at 1.95, O at 2.11, O at 2.19 Å", "the_host_cells_atoms_by_number_of_bonds_in_r2scan": {"O": {"2": 54, "3": 21}, "Ta": {"4": 1, "5": 9, "6": 18, "7": 2}}, "structure_before_relaxing_made_from_the_r2scan_host": {"lattice_angstrom": [[11.771, -0.259, -0.158], [-0.258, 11.714, 0.072], [-0.147, 0.063, 10.835]], "positions_angstrom": {"O1": [6.88, 5.65, 2.78], "O2": [3.8, 0.93, 8.19], "O3": [10.75, 1.14, 3.87], "O4": [6.19, 8.53, 7.12], "O5": [8.62, 11.17, 3.33], "O6": [0.07, 5.25, 7.31], "O7": [11.25, 5.93, 4.68], "O8": [5.7, 2.17, 9.89], "O9": [7.59, 6.25, 7.73], "O10": [4.79, 5.9, 7.98], "O11": [0.36, 3.97, 9.86], "O12": [8.88, 4.71, 0.42], "O13": [8.34, 9.63, 6.53], "O14": [4.68, 4.22, 3.54], "O15": [10.03, 8.7, 3.91], "O16": [6.92, 3.32, 1.42], "O17": [3.72, 3.0, 0.75], "O18": [0.02, 7.33, 10.18], "O19": [7.99, 8.76, 2.0], "O20": [2.47, 4.02, 6.28], "O21": [2.38, 10.32, 9.46], "O22": [5.54, 10.63, 3.24], "O23": [1.29, 1.76, 7.26], "O24": [2.24, 11.01, 6.67], "O25": [1.93, 5.25, 3.95], "O26": [4.18, 1.75, 5.39], "O27": [5.2, 10.63, 8.81], "O28": [0.22, 9.36, 5.98], "O29": [8.71, 3.28, 3.51], "O30": [5.91, 9.42, 0.52], "O31": [2.63, 3.12, 8.89], "O32": [11.24, 0.87, 9.79], "O33": [4.19, 6.58, 5.5], "O34": [7.0, 7.18, 4.82], "O35": [10.67, 11.43, 1.7], "O36": [6.95, 1.12, 4.34], "O37": [3.32, 9.97, 1.47], "O38": [2.08, 2.46, 3.25], "O39": [4.24, 0.28, 0.14], "O40": [1.94, 1.11, 10.06], "O41": [7.75, 3.27, 7.35], "O42": [1.88, 0.48, 1.67], "O43": [-0.07, 3.37, 5.35], "O44": [5.27, 11.01, 6.23], "O45": [9.28, 1.61, 5.73], "O46": [8.77, 1.92, 9.84], "O47": [9.37, 9.86, 0.3], "O48": [9.12, 7.62, 10.1], "O49": [10.74, 8.2, 1.55], "O50": [4.25, 6.86, 3.08], "O51": [7.81, 0.35, 7.66], "O52": [9.7, 5.87, 2.59], "O53": [6.9, 6.97, 10.6], "O54": [10.74, 9.3, 8.57], "O55": [1.86, 6.74, 6.01], "O56": [1.03, 7.52, 3.08], "O57": [8.87, 1.57, 1.63], "O58": [0.51, 10.06, 0.28], "O59": [6.21, 4.84, 5.71], "O60": [0.43, 10.75, 3.52], "O61": [9.99, 5.4, 8.98], "O62": [2.64, 8.86, 4.65], "O63": [4.86, 3.24, 7.58], "O64": [4.79, 1.31, 2.74], "O65": [1.16, 0.84, 4.98], "O66": [9.68, 7.58, 6.49], "O67": [11.65, 2.16, 1.5], "O68": [6.76, 0.35, 0.83], "O69": [10.55, 11.29, 6.5], "O70": [6.91, 4.48, 9.39], "O71": [3.49, 8.67, 7.61], "O72": [2.02, 6.32, 8.67], "O73": [3.15, 11.3, 4.21], "O74": [10.78, 2.15, 7.67], "O75": [7.52, 9.66, 9.23], "Ta76": [7.51, 8.73, 10.9], "Ta77": [8.28, 4.61, 2.24], "Ta78": [7.33, 2.0, 0.21], "Ta79": [5.55, 5.86, 4.2], "Ta80": [9.51, 9.79, 2.37], "Ta81": [8.82, 1.89, 7.7], "Ta82": [6.67, 10.31, 7.66], "Ta83": [0.74, 2.27, 9.05], "Ta84": [7.74, 7.66, 6.42], "Ta85": [3.79, 2.84, 2.63], "Ta86": [1.61, 10.39, 4.97], "Ta87": [8.26, 5.8, 9.72], "Ta88": [5.14, 0.19, 4.53], "Ta89": [2.67, 7.04, 4.08], "Ta90": [10.46, 1.18, 0.57], "Ta91": [0.7, 1.01, 3.05], "Ta92": [11.39, 1.3, 5.82], "Ta93": [3.27, 2.45, 6.86], "Ta94": [0.82, 4.99, 5.5], "Ta95": [3.26, 6.86, 7.36], "Ta96": [0.15, 5.69, 9.08], "Ta97": [8.71, 1.35, 3.82], "Ta98": [3.45, 10.6, 8.03], "Ta99": [10.39, 9.36, 6.75], "Ta100": [3.81, 2.0, 9.96], "Ta101": [5.1, 10.8, 1.44], "Ta102": [10.8, 8.6, 10.43], "Ta103": [10.94, 7.14, 3.25], "Ta104": [2.13, 10.98, 0.42], "Mo105": [6.14, 4.61, 7.6]}}, "gap_in_hse06_ev": 4.88, "gap_in_r2scan_ev": 3.79, "levels": [{"charges": "+1/0", "above_valence_edge_in_hse06_ev": 2.92, "below_conduction_edge_in_hse06_ev": 1.95, "above_valence_edge_in_r2scan_ev": 2.37}, {"charges": "0/−1", "above_valence_edge_in_hse06_ev": 3.55, "below_conduction_edge_in_hse06_ev": 1.33, "above_valence_edge_in_r2scan_ev": 2.88}, {"charges": "−1/−2", "above_valence_edge_in_hse06_ev": 3.92, "below_conduction_edge_in_hse06_ev": 0.95, "above_valence_edge_in_r2scan_ev": 3.16}], "vertical_levels": [{"from_charge": "+1", "to_charge": "0", "above_valence_edge_in_hse06_ev": 3.95, "below_conduction_edge_in_hse06_ev": 0.92}, {"from_charge": "0", "to_charge": "+1", "above_valence_edge_in_hse06_ev": 1.93, "below_conduction_edge_in_hse06_ev": 2.95}, {"from_charge": "0", "to_charge": "−1", "above_valence_edge_in_hse06_ev": 4.57, "below_conduction_edge_in_hse06_ev": 0.31}, {"from_charge": "−1", "to_charge": "0", "above_valence_edge_in_hse06_ev": 2.44, "below_conduction_edge_in_hse06_ev": 2.43}, {"from_charge": "−2", "to_charge": "−1", "above_valence_edge_in_hse06_ev": 2.82, "below_conduction_edge_in_hse06_ev": 2.06}], "u_by_charge_in_hse06_ev": {"0": 0.63, "−1": 0.37}, "states_in_hse06": [{"charge": "+1", "unpaired_electrons": 0, "lowest_of_the_charges_tried_at_fermi_levels": "below 2.92 eV", "formation_energy_in_r2scan_ev": 1.51, "correction_included_in_hse06_ev": 0.04, "bonds_of_the_added_Mo": "O at 1.76, O at 1.80, O at 1.80, O at 1.83, O at 2.14, O at 2.26 Å", "unpaired_electrons_tried_in_either_method": [0], "starts": {"HSE06": 1, "r²SCAN": 6}, "largest_force_ev_per_angstrom": 0.031, "relaxed_positions_of_atoms_that_moved_over_0.15_angstrom": {"O64": [4.77, 1.44, 2.87], "O70": [6.81, 4.55, 9.26]}}, {"charge": "0", "unpaired_electrons": 1, "carriers": "on or beside the defect", "lowest_of_the_charges_tried_at_fermi_levels": "above 2.92 eV and below 3.55 eV", "formation_energy_in_r2scan_ev": 3.88, "bonds_of_the_added_Mo": "O at 1.82, O at 1.84, O at 1.87, O at 1.90, O at 2.14, O at 2.23 Å", "atoms_with_most_spin": [{"atom": "Mo105", "spin": 0.75}], "unpaired_electrons_tried_in_either_method": [1], "starts": {"HSE06": 1, "r²SCAN": 6}, "largest_force_ev_per_angstrom": 0.028, "relaxed_positions_of_atoms_that_moved_over_0.15_angstrom": {"O70": [6.82, 4.57, 9.29]}}, {"charge": "−1", "unpaired_electrons": 2, "carriers": "on or beside the defect", "lowest_of_the_charges_tried_at_fermi_levels": "above 3.55 eV and below 3.92 eV", "formation_energy_in_r2scan_ev": 6.76, "correction_included_in_hse06_ev": 0.07, "bonds_of_the_added_Mo": "O at 1.93, O at 1.94, O at 1.94, O at 1.95, O at 2.13, O at 2.17 Å", "atoms_with_most_spin": [{"atom": "Mo105", "spin": 1.49}], "unpaired_electrons_tried_in_either_method": [0, 2], "starts": {"HSE06": 1, "r²SCAN": 10}, "largest_force_ev_per_angstrom": 0.02}, {"charge": "−2", "unpaired_electrons": 3, "carriers": "on or beside the defect", "lowest_of_the_charges_tried_at_fermi_levels": "above 3.92 eV", "formation_energy_in_r2scan_ev": 9.91, "correction_included_in_hse06_ev": 0.27, "bonds_of_the_added_Mo": "O at 2.04, O at 2.04, O at 2.06, O at 2.08, O at 2.15, O at 2.19 Å", "atoms_with_most_spin": [{"atom": "Mo105", "spin": 2.3}], "unpaired_electrons_tried_in_either_method": [1, 3], "starts": {"HSE06": 1, "r²SCAN": 9}, "largest_force_ev_per_angstrom": 0.05, "relaxed_positions_of_atoms_that_moved_over_0.15_angstrom": {"O9": [7.61, 6.18, 7.86], "O12": [8.97, 4.76, 0.56], "O14": [4.59, 4.18, 3.37], "O17": [3.69, 3.0, 0.6], "O22": [5.6, 10.76, 3.15], "O30": [6.0, 9.62, 0.46], "O31": [2.5, 3.15, 8.82], "O34": [7.02, 6.95, 5.0], "O36": [6.96, 1.26, 4.25], "O37": [3.41, 10.14, 1.45], "O39": [4.26, 0.34, -0.01], "O44": [5.52, 11.04, 6.06], "O52": [9.66, 6.0, 2.67], "O57": [8.89, 1.72, 1.62], "O59": [5.88, 4.64, 5.73], "O63": [4.68, 3.11, 7.85], "O68": [6.8, 0.6, 0.78], "O70": [7.1, 4.25, 9.66], "Ta78": [7.37, 2.31, 0.12], "Ta79": [5.48, 5.71, 4.31], "Ta84": [7.74, 7.56, 6.54], "Ta85": [3.73, 2.82, 2.47], "Ta100": [3.85, 2.06, 9.73], "Ta101": [5.2, 11.03, 1.34], "Mo105": [6.19, 4.51, 7.73]}}]}